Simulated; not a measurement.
{"formula": "Rb2LaNpTe4", "space_group": "P2/m", "property": "effective masses", "method": {"name": "r²SCAN+rVV10 without spin–orbit coupling or phonons, as the bare bands' conductivity masses, averaged over each edge's carriers at 300 K", "program": "The DFT code and BoltzTraP2 26.3.1"}, "notes": ["A carrier's mass is the harmonic mean over directions.", "The distance to the next band is the least at one k-point, among the states within 0.1 eV of the edge.", "The moments are held in their order, which a real crystal may have lost at 300 K. Another order, even of nearly the same energy, can halve or double a heavy mass.", "In reality an actinide's 5f bands are much changed by spin–orbit coupling and by correlation, which are left out, so the figures for any edge that is made of them are only a rough guide.", "The remaining notes are on the crystal's structure and ground state.", "A partly filled 5f shell has several states in r²SCAN, and a calculation can end in one that is up to 0.1 eV per atom above the lowest, with another gap and another ranking of the magnetic orders.", "The ground state's moments on neptunium are the spins alone, without the orbital moments that spin–orbit coupling brings. The real moments on neptunium, and their order, may be quite different, or they may vanish.", "With moments on an open 5f shell, the gap in r²SCAN+rVV10 was typically one to two thirds of HSE06's in our tests, both without spin–orbit coupling, which may narrow them.", "With spin–orbit coupling a gap in r²SCAN+rVV10 is usually too narrow, so it needn't be nearer the real one than the gap without.", "r²SCAN+rVV10 can choose the wrong magnetic order, or give one to a crystal that really has none."], "caution": "Some of these results are doubtful; see the notes after them.", "values": {"electron_mass_mₑ": 0.64, "electron_masses_by_direction_mₑ": {"at 2° from a": 0.54, "along b": 0.64, "at 2° from the normal to the ab plane": 0.77}, "electron_density_of_states_mass_mₑ": 1.2, "effective_density_of_conduction_states_at_300_K_per_cm3": 3.3e+19, "distance_to_the_next_conduction_band_of_its_spin_eV": 0.01, "hole_mass_mₑ": 3.1, "hole_masses_by_direction_mₑ": {"at 3° from the normal to the bc plane": 1.9, "along b": 3.4, "at 3° from c": 6.3}, "hole_density_of_states_mass_mₑ": 2.2, "effective_density_of_valence_states_at_300_K_per_cm3": 8.2e+19, "distance_to_the_next_valence_band_of_its_spin_eV": 0.08}, "structure": {"cell": {"a": 8.088, "b": 4.657, "c": 8.837, "beta": 107.62}, "sites": [["Rb", "1a", 0, 0, 0], ["Rb", "1e", 0.5, 0.5, 0], ["La", "1f", 0, 0.5, 0.5], ["Np", "1g", 0.5, 0, 0.5], ["Te", "2m", 0.2409, 0, 0.7091], ["Te", "2n", 0.268, 0.5, 0.2925]], "relaxed_in": "r²SCAN+rVV10", "starting_structure": "a calculated one from the Alexandria database"}, "ground_state": {"method": "r²SCAN+rVV10", "program": "dft", "energy_above_hull_meV_per_atom": 2, "magnetic_order": "antiferromagnetic"}, "notes_on_the_results": {"notes": ["The magnetic cell is twice as large as the crystal's primitive cell. That folds the bands, so the next band can be the same one, brought from another wavevector."], "on_the_method": {"known_error": "We have no test on magnets or on bands as narrow as its holes', whose masses depend strongly on the functional, and whose real carriers often hop as small polarons."}}, "run_times": {"this_property": ["r²SCAN+rVV10 single point with band energies, 6 runs (16 atoms, 60 k-points, spin-polarised): from 2.8 min (bands at 32 k-points) to 8.7 min (bands at 204 k-points) on 16 vCPUs, summing to 38 min.", "BoltzTraP2, band interpolation and Boltzmann transport (16 atoms, 20 bands, 681 irreducible k-points): 20 s on 4 vCPUs (Intel Xeon).", "Together these used 10 vCPU-hours."]}}